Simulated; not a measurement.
{"formula": "Cr3AlC", "space_group": "Pm-3m", "property": "optical response and colour of a metal", "method": {"name": "r²SCAN", "program": "dft", "known_error": "In our tests on 21 metals, its reflectance near 633 nm missed the measured one by 4 percentage points in the median, but by 19 to 28 in copper, TiN and AuAl₂, and in an earlier test by 38 in VN."}, "notes": ["The spectrum is that of independent particles, without local fields or spin–orbit coupling. The free electrons' damping isn't calculated, but taken as 0.1 eV. The transitions between bands are smeared by 0.1 eV, and their lifetimes, which would smooth peaks and dips, are left out.", "A reflectance is a flat surface's at normal incidence, and the colour is that of its mirror reflection in daylight. They and ε are means over polarisations. The film is free-standing and has that mean ε, and the sunlight is AM1.5G. The sphere is far smaller than the wavelength, and a value for a range is a mean over photon energy. The dip is the lowest clear local minimum from 390 to 750 nm, and its place is only rough.", "These are the figures of the magnetic order that is given, and can change much with that order. The plasma energy and colour can be far off if the moments are false.", "The lowest plasmon is taken as the first energy at which ε₁ rises through zero with an ε₂ under 2, or under 5 if that zero is sharp. The strongest peak of energy loss can lie far higher. Over 8 eV ε₁ often grazes zero, so the plasmon can be many eV wide, and another zero could have counted. Its energy hasn't been tested against measurement.", "The remaining notes are on the crystal's structure and ground state.", "r²SCAN puts the magnetic metals Cr, Fe and Co too low in energy beside many of their compounds, so one that has been made can seem unstable, most of all where that element is among its competing phases.", "r²SCAN can give a metal moments that are too large, or that the real one lacks, and can choose the wrong order."], "structure": {"cell": {"a": 3.945}, "sites": [["Cr", "3c", 0, 0.5, 0.5], ["Al", "1a", 0, 0, 0], ["C", "1b", 0.5, 0.5, 0.5]], "relaxed_in": "r²SCAN", "starting_structure": "a calculated one from the Alexandria database"}, "values": {"unscreened_plasma_energy_of_free_electrons_eV": 3.05, "lowest_plasmon_eV": 16.2, "interband_onset_eV": null, "reflectance_percent": {"450 nm": 52, "550 nm": 47, "633 nm": 52, "650 nm": 53}, "permittivity_at_633_nm": {"ε1": 4.6, "ε2": 21}, "dip_in_reflectance": {"wavelength_nm": 570, "reflectance_percent": 46}, "interband_ε2": {"0.5 eV": 5.5, "0.75 eV": 18, "1 eV": 13, "1.25 eV": 9.2, "1.5 eV": 22, "2 eV": 20, "3 eV": 15, "5 eV": 9.2}, "colour_CIELAB": {"L*": 75, "a*": 2, "b*": -3, "C*": 3}, "sunlight_absorbed_by_an_opaque_piece_percent": 51, "daylight_through_a_10_nm_film_percent": 23, "absorption_of_a_small_sphere_in_water_um2_per_um3": {"400 to 700 nm": 12, "700 to 1350 nm": 3.1}, "mean_interband_ε2_from_800_to_2500_nm": 13}, "ground_state": {"method": "r²SCAN", "program": "dft", "energy_above_hull_meV_per_atom": 86, "magnetic_order": "ferromagnetic"}, "notes_on_the_results": {"notes": ["The mean ε₁ first rises through zero at 0.53 eV, but with an ε₂ of 12 that is too damped to count as a plasmon. The lowest zero that is sharp, or has little loss, is the plasmon at 16.20 eV.", "Up to 8 eV, the mean ε₂ of the transitions between bands has local peaks of 18 at 0.8 eV, 30 at 1.7 eV and 13 at 5.7 eV. It is already over 1 at 0.3 eV, the lowest energy that is looked at, so no onset is given. A clear window, in which it stays under 1 just above the plasmon, is looked for only where the plasmon lies under 5 eV.", "Between 0.5 and 5 eV, a small sphere of it in water absorbs with its most prominent peak at 4.08 eV, where its cross-section for each volume is 51 μm² per μm³ and ε is −0.41 + 7.2i. The sphere's plasmon needs ε₁ near −3.5 and a small ε₂."]}, "run_times": {"this_property": ["r²SCAN single point with independent-particle optics (5 atoms, 2,048 k-points, 36 empty bands, spin-polarised): 2.1 min on 4 vCPUs (AMD EPYC)."]}}